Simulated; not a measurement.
{"formula": "LiTl2MnCl5", "space_group": "Cmc2_1", "property": "refractive index and optical absorption", "method": {"name": "r²SCAN+U+rVV10 by independent particles, moved to HSE06's gap, without excitons, local fields, phonons or spin–orbit coupling", "program": "dft", "known_error": "We have no test on magnets, and in our tests on 54 other crystals with direct gaps over 1.2 eV, it missed the refractive index measured below the gap by 3% on average."}, "notes": ["In a magnet one shift for all transitions is crude, and those within an ion's own shell, which colour many such crystals, are missing. If p, d or f levels of Tl form a band edge, spin–orbit coupling mixes them, which can shrink the spread between polarisations.", "Spin–orbit coupling, which is left out, narrows the band gap by an estimated 0.31 eV, and may move the onsets by as much.", "The onsets share the error of HSE06's gap. In our tests on 44 magnetic insulators of 3d metals, HSE06 missed the measured gap, mostly an edge of absorption, by 0.7 eV on average, and was usually too wide.", "Coordinates of k are in the reciprocal axes of the conventional cell.", "The remaining notes are on the crystal's structure and ground state.", "In our tests on five chlorides and bromides, the gap in r²SCAN with a U was up to 1.5 eV too narrow.", "With spin–orbit coupling a gap in r²SCAN+U+rVV10 is usually too narrow, so it needn't be nearer the real one than the gap without.", "r²SCAN+U+rVV10 can choose the wrong magnetic order, or give one to a crystal that really has none."], "caution": "The crystal's structure or ground state is in some doubt; see the notes after the results.", "values": {"refractive_index_at_long_wavelengths": 1.95, "electronic_permittivity": 3.81, "refractive_index_at_589_nm": 2.01, "refractive_index_at_589_nm_by_polarisation": {"along a": 2.03, "along b": 2.01, "along c": 1.99}, "birefringence_at_long_wavelengths": 0.033, "birefringence_at_589_nm": 0.041, "abbe_number": 23, "onset_of_direct_absorption_at_1_per_μm_eV": 3.99, "onset_above_band_gap_eV": 0.3, "onset_of_direct_absorption_at_10_per_μm_eV": 4.93, "direct_absorption_at_589_nm_per_μm": 0, "efficiency_of_an_ideal_solar_cell_0.5_μm_thick_by_direct_absorption_percent": 0.0}, "structure": {"cell": {"a": 3.9, "b": 17.911, "c": 13.059}, "sites": [["Li", "4a", 0, 0.0591, 0], ["Tl", "4a", 0, 0.3679, 0.14], ["Tl", "4a", 0, 0.3953, 0.7674], ["Mn", "4a", 0, 0.2915, 0.4291], ["Cl", "4a", 0, -0.0015, 0.1538], ["Cl", "4a", 0, 0.154, 0.4495], ["Cl", "4a", 0, 0.1887, 0.0606], ["Cl", "4a", 0, 0.2181, 0.8016], ["Cl", "4a", 0, 0.4345, 0.4019]], "relaxed_in": "r²SCAN+U+rVV10 (U = 1.7 eV on Mn)", "starting_structure": "a calculated one from the Alexandria database"}, "ground_state": {"method": "r²SCAN+U+rVV10", "program": "dft", "energy_above_hull_meV_per_atom": 26, "magnetic_order": "antiferromagnetic", "kind_of_order_is_decided_in_this_method": false}, "notes_on_the_results": {"notes": ["Every transition is moved up by 0.51 eV, which makes the least direct gap 3.99 eV, as in HSE06. The band gap in HSE06 is 3.69 eV, and without phonons nothing is absorbed between the two.", "The transition across r²SCAN+U+rVV10's least direct gap, at a point near k = (0.49, 0, 0), is allowed: its Kane energy 2|p|²/m is 1.75 eV, as a mean over polarisations (5.0 along a, 0.19 along b and 0.01 along c).", "Some polarisation reaches 1 per μm at 3.99 eV, and at 4.31 eV all of them do, a spread of 0.32 eV. By axis, it is first reached at 3.99 eV along a, 4.31 eV along b and 4.27 eV along c.", "Up to 11 eV, the mean ε₂, smoothed by 0.1 eV, has a peak of 5.4 at 7.0 eV.", "The remaining notes are on the crystal's structure and ground state.", "The magnetic order is undecided, since the lowest states are too close to rank with confidence."]}, "run_times": {"this_property": ["HSE06 single point with band energies (18 atoms, 20 k-points, bands at 5 k-points, spin-polarised): 2.2 min on 16 vCPUs (Intel Xeon).", "PBEsol+U single point (18 atoms, 10 k-points, spin-polarised): 15 s on 4 vCPUs (Intel Xeon).", "HSE06 single point (18 atoms, 20 k-points, spin-polarised): 54 s on 16 vCPUs (Intel Xeon).", "r²SCAN+U+rVV10 single point with independent-particle optics (18 atoms, 120 k-points, 60-point k-mesh for the optics, 172 bands, k·p interpolation between the k-points, spin-polarised): 2.1 min on 16 vCPUs (Intel Xeon).", "r²SCAN+U+rVV10 single point with independent-particle optics (18 atoms, 120 k-points, 1 k-point for the optics, 47 empty bands, spin-polarised): 2.4 min on 16 vCPUs (Intel Xeon).", "Together these used 2.0 vCPU-hours."]}}